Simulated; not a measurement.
{"material": "amorphous Ti₀.₉Sn₀.₁O₁.₇₁N₀.₁₉ on GaN", "family": "amorphous insulators on GaN and silicon carbide", "design": {"channel": "GaN", "host": "Ti", "guest": "Sn", "share": 0.1, "nitrogen": 0.1}, "what": "one periodic stack of amorphous Ti₀.₉Sn₀.₁O₁.₇₁N₀.₁₉ and GaN(0001), with two interfaces", "formula": "Ga120Sn4Ti35H18N128O75", "method": "Quenched from the melt with the learned potential PET-MAD, and partly relaxed in r²SCAN with the channel's inner planes held. The barriers use this stack's line-up, HSE06 edges for the channel, and dielectric-dependent PBE0 edges for the vibrating glass. The channel is two mirrored halves, whose backs are capped with hydrogen and face each other across a gap.", "check_against_measurements": {"summary": "Barriers for holes were compared with 18 photoemission values from three groups, mostly of simple oxides on GaN. A change of insulator within one group's values was 0.63 eV off, against 1.03 eV for predicting no change, but among the metal oxides alone it was hardly better than predicting no change. Barriers for electrons failed the same check (1.6 eV off, no better than no change), and oxynitrides, the interface's own dipole and the other properties are unchecked.", "properties": {"barrier for holes": {"bar": "missed, with an error in a change of 0.63 eV, where 0.5 was allowed and predicting no change gives 1.03", "least_change_taken_as_resolved": "0.65 eV"}}, "failed": {"barrier for electrons": "an error in a change of 1.63 eV, against a bar of 0.50 and 1.60 for predicting no change"}}, "known_limit": "Against 12 measured cases on GaN and SiC, ten of this method's conduction edges were within about 0.8 eV, as often high as low. MgO's was about 3 eV too low, and that of an oxide of Al and Ti 1.5 eV too high. So a change in the barrier for electrons between insulators was no better than predicting none.", "caveats": ["By our own rule, a cell is partly crystallised if its cations' strongest Bragg peak is over half a perfect crystal's. Glassy ones have 0.15 to 0.4 of it, and some lie between.", "The hybrid's gaps of these glasses can miss those of real films by about 2 eV either way. Silica's is 9.9 eV against a measured 8.9 (Afanas'ev and Stesmans, 2000), and MgO's barriers on GaN are 2.3 eV for holes and 0.1 for electrons, against a measured 1.2 and 2.8 (Supardan and colleagues, 2019)."], "against_photoemission": "This very pair wasn't compared. In the check's TiO₂ on GaN, the insulator's conduction edge over the channel's valence edge is 0.53 eV above one group's measured value, and the barrier for holes is 0.34 eV above one group's measured value. Nitrogen moves the valence edge, and this design may miss by another amount.", "quench_ps": 14.1, "partly_crystallised": false, "strongest_bragg_peak_of_the_cations": 0.392, "barriers_ev": {"electrons": 0.017, "holes": 0.638}, "r2scan_gap_at_one_k_point_ev": 1.701, "largest_force_left_ev_angstrom": 0.168, "structure_from_learned_potential": {"lattice_angstrom": [[9.567, 5.524, 0.0], [-9.567, 5.524, 0.0], [0.0, 0.0, 46.096]], "sites_fractional": [["Ga", 0.9973, 0.4984, 0.6081], ["Ga", 0.1645, 0.8351, 0.6087], ["Ga", 0.993, 0.9984, 0.6115], ["Ga", 0.1619, 0.3328, 0.6077], ["Ga", 0.3292, 0.6676, 0.6099], ["Ga", 0.3296, 0.166, 0.6085], ["Ga", 0.4962, 0.5004, 0.6098], ["Ga", 0.6646, 0.8351, 0.6098], ["Ga", 0.4985, 0.0025, 0.6064], ["Ga", 0.6653, 0.3354, 0.6086], ["Ga", 0.8346, 0.6659, 0.6098], ["Ga", 0.8291, 0.1672, 0.6076], ["N", 0.1624, 0.6665, 0.5945], ["N", 0.3308, 0.0011, 0.5943], ["N", 0.1595, 0.1623, 0.5947], ["N", 0.3306, 0.5027, 0.5945], ["N", 0.4982, 0.8332, 0.5943], ["N", 0.4987, 0.3344, 0.5948], ["N", 0.6664, 0.6675, 0.5966], ["N", 0.8292, 0.0001, 0.5946], ["N", 0.6647, 0.1695, 0.5935], ["N", 0.8316, 0.4996, 0.594], ["N", 0.9972, 0.8348, 0.5954], ["N", 0.9961, 0.3326, 0.5935], ["Ga", 0.1666, 0.6667, 0.5527], ["Ga", 0.3328, 0.0002, 0.5523], ["Ga", 0.1647, 0.1652, 0.5528], ["Ga", 0.3333, 0.5008, 0.5527], ["Ga", 0.5001, 0.8327, 0.5526], ["Ga", 0.4999, 0.3335, 0.5528], ["Ga", 0.667, 0.6667, 0.5535], ["Ga", 0.8331, 0.9999, 0.5528], ["Ga", 0.667, 0.1675, 0.552], ["Ga", 0.8333, 0.4999, 0.5524], ["Ga", 0.9996, 0.8339, 0.5532], ["Ga", 0.9997, 0.3335, 0.552], ["N", 0.0, 0.5, 0.5384], ["N", 0.1667, 0.8333, 0.5384], ["N", 0.0, 0.0, 0.5384], ["N", 0.1667, 0.3333, 0.5384], ["N", 0.3333, 0.6667, 0.5384], ["N", 0.3333, 0.1667, 0.5384], ["N", 0.5, 0.5, 0.5384], ["N", 0.6667, 0.8333, 0.5384], ["N", 0.5, 0.0, 0.5384], ["N", 0.6667, 0.3333, 0.5384], ["N", 0.8333, 0.6667, 0.5384], ["N", 0.8333, 0.1667, 0.5384], ["Ga", 0.0, 0.5, 0.496], ["Ga", 0.1667, 0.8333, 0.496], ["Ga", 0.0, 0.0, 0.496], ["Ga", 0.1667, 0.3333, 0.496], ["Ga", 0.3333, 0.6667, 0.496], ["Ga", 0.3333, 0.1667, 0.496], ["Ga", 0.5, 0.5, 0.496], ["Ga", 0.6667, 0.8333, 0.496], ["Ga", 0.5, 0.0, 0.496], ["Ga", 0.6667, 0.3333, 0.496], ["Ga", 0.8333, 0.6667, 0.496], ["Ga", 0.8333, 0.1667, 0.496], ["N", 0.1667, 0.6667, 0.4821], ["N", 0.3333, 1.0, 0.4821], ["N", 0.1667, 0.1667, 0.4821], ["N", 0.3333, 0.5, 0.4821], ["N", 0.5, 0.8333, 0.4821], ["N", 0.5, 0.3333, 0.4821], ["N", 0.6667, 0.6667, 0.4821], ["N", 0.8333, 1.0, 0.4821], ["N", 0.6667, 0.1667, 0.4821], ["N", 0.8333, 0.5, 0.4821], ["N", 0.0, 0.8333, 0.4821], ["N", 1.0, 0.3333, 0.4821], ["Ga", 0.1667, 0.6667, 0.4396], ["Ga", 0.3333, 1.0, 0.4396], ["Ga", 0.1667, 0.1667, 0.4396], ["Ga", 0.3333, 0.5, 0.4396], ["Ga", 0.5, 0.8333, 0.4396], ["Ga", 0.5, 0.3333, 0.4396], ["Ga", 0.6667, 0.6667, 0.4396], ["Ga", 0.8333, 1.0, 0.4396], ["Ga", 0.6667, 0.1667, 0.4396], ["Ga", 0.8333, 0.5, 0.4396], ["Ga", 0.0, 0.8333, 0.4396], ["Ga", 1.0, 0.3333, 0.4396], ["N", 0.0, 0.5, 0.4258], ["N", 0.1667, 0.8333, 0.4258], ["N", 0.0, 0.0, 0.4258], ["N", 0.1667, 0.3333, 0.4258], ["N", 0.3333, 0.6667, 0.4258], ["N", 0.3333, 0.1667, 0.4258], ["N", 0.5, 0.5, 0.4258], ["N", 0.6667, 0.8333, 0.4258], ["N", 0.5, 0.0, 0.4258], ["N", 0.6667, 0.3333, 0.4258], ["N", 0.8333, 0.6667, 0.4258], ["N", 0.8333, 0.1667, 0.4258], ["Ga", 0.0, 0.5, 0.3833], ["Ga", 0.1667, 0.8333, 0.3833], ["Ga", 0.0, 0.0, 0.3833], ["Ga", 0.1667, 0.3333, 0.3833], ["Ga", 0.3333, 0.6667, 0.3833], ["Ga", 0.3333, 0.1667, 0.3833], ["Ga", 0.5, 0.5, 0.3833], ["Ga", 0.6667, 0.8333, 0.3833], ["Ga", 0.5, 0.0, 0.3833], ["Ga", 0.6667, 0.3333, 0.3833], ["Ga", 0.8333, 0.6667, 0.3833], ["Ga", 0.8333, 0.1667, 0.3833], ["N", 0.1667, 0.6667, 0.3694], ["N", 0.3333, 1.0, 0.3694], ["N", 0.1667, 0.1667, 0.3694], ["N", 0.3333, 0.5, 0.3694], ["N", 0.5, 0.8333, 0.3694], ["N", 0.5, 0.3333, 0.3694], ["N", 0.6667, 0.6667, 0.3694], ["N", 0.8333, 1.0, 0.3694], ["N", 0.6667, 0.1667, 0.3694], ["N", 0.8333, 0.5, 0.3694], ["N", 0.0, 0.8333, 0.3694], ["N", 1.0, 0.3333, 0.3694], ["H", 0.3333, 1.0, 0.3473], ["H", 0.1667, 0.1667, 0.3473], ["H", 0.3333, 0.5, 0.3473], ["H", 0.5, 0.8333, 0.3473], ["H", 0.6667, 0.6667, 0.3473], ["H", 0.6667, 0.1667, 0.3473], ["H", 0.8333, 0.5, 0.3473], ["H", 0.0, 0.8333, 0.3473], ["H", 1.0, 0.3333, 0.3473], ["Ga", 0.9969, 0.4968, 0.0002], ["Ga", 0.1634, 0.8288, 0.0007], ["Ga", 0.9991, 0.0003, 0.9995], ["Ga", 0.1673, 0.3306, 0.9996], ["Ga", 0.3342, 0.6666, 0.0003], ["Ga", 0.3302, 0.165, 0.9999], ["Ga", 0.4985, 0.4959, 0.9997], ["Ga", 0.6647, 0.8325, 0.9993], ["Ga", 0.499, 0.9987, 0.0009], ["Ga", 0.6632, 0.3307, 0.0007], ["Ga", 0.8299, 0.6618, 0.9995], ["Ga", 0.8315, 0.1648, 0.9997], ["N", 0.1649, 0.6629, 0.0143], ["N", 0.3306, 0.9966, 0.0141], ["N", 0.1639, 0.164, 0.0148], ["N", 0.3328, 0.4989, 0.0134], ["N", 0.4995, 0.8327, 0.0145], ["N", 0.4977, 0.3298, 0.0148], ["N", 0.6645, 0.6655, 0.0131], ["N", 0.8315, 0.9982, 0.0137], ["N", 0.6658, 0.1652, 0.0143], ["N", 0.8307, 0.4963, 0.0146], ["N", 0.9964, 0.8311, 0.013], ["N", 0.9995, 0.3307, 0.0132], ["Ga", 0.1667, 0.6662, 0.0563], ["Ga", 0.3331, 0.9998, 0.0562], ["Ga", 0.1665, 0.1663, 0.0563], ["Ga", 0.3333, 0.4997, 0.0559], ["Ga", 0.5003, 0.8335, 0.0563], ["Ga", 0.4996, 0.3327, 0.0564], ["Ga", 0.6661, 0.6665, 0.0556], ["Ga", 0.8333, 0.9999, 0.0559], ["Ga", 0.6668, 0.1669, 0.0563], ["Ga", 0.8331, 0.4997, 0.0563], ["Ga", 0.9993, 0.8332, 0.0558], ["Ga", 0.0002, 0.3329, 0.0558], ["N", 0.0, 0.5, 0.0702], ["N", 0.1667, 0.8333, 0.0702], ["N", 0.0, 0.0, 0.0702], ["N", 0.1667, 0.3333, 0.0702], ["N", 0.3333, 0.6667, 0.0702], ["N", 0.3333, 0.1667, 0.0702], ["N", 0.5, 0.5, 0.0702], ["N", 0.6667, 0.8333, 0.0702], ["N", 0.5, 0.0, 0.0702], ["N", 0.6667, 0.3333, 0.0702], ["N", 0.8333, 0.6667, 0.0702], ["N", 0.8333, 0.1667, 0.0702], ["Ga", 0.0, 0.5, 0.1127], ["Ga", 0.1667, 0.8333, 0.1127], ["Ga", 0.0, 0.0, 0.1127], ["Ga", 0.1667, 0.3333, 0.1127], ["Ga", 0.3333, 0.6667, 0.1127], ["Ga", 0.3333, 0.1667, 0.1127], ["Ga", 0.5, 0.5, 0.1127], ["Ga", 0.6667, 0.8333, 0.1127], ["Ga", 0.5, 0.0, 0.1127], ["Ga", 0.6667, 0.3333, 0.1127], ["Ga", 0.8333, 0.6667, 0.1127], ["Ga", 0.8333, 0.1667, 0.1127], ["N", 0.1667, 0.6667, 0.1266], ["N", 0.3333, 1.0, 0.1266], ["N", 0.1667, 0.1667, 0.1266], ["N", 0.3333, 0.5, 0.1266], ["N", 0.5, 0.8333, 0.1266], ["N", 0.5, 0.3333, 0.1266], ["N", 0.6667, 0.6667, 0.1266], ["N", 0.8333, 1.0, 0.1266], ["N", 0.6667, 0.1667, 0.1266], ["N", 0.8333, 0.5, 0.1266], ["N", 0.0, 0.8333, 0.1266], ["N", 1.0, 0.3333, 0.1266], ["Ga", 0.1667, 0.6667, 0.169], ["Ga", 0.3333, 1.0, 0.169], ["Ga", 0.1667, 0.1667, 0.169], ["Ga", 0.3333, 0.5, 0.169], ["Ga", 0.5, 0.8333, 0.169], ["Ga", 0.5, 0.3333, 0.169], ["Ga", 0.6667, 0.6667, 0.169], ["Ga", 0.8333, 1.0, 0.169], ["Ga", 0.6667, 0.1667, 0.169], ["Ga", 0.8333, 0.5, 0.169], ["Ga", 0.0, 0.8333, 0.169], ["Ga", 1.0, 0.3333, 0.169], ["N", 0.0, 0.5, 0.1829], ["N", 0.1667, 0.8333, 0.1829], ["N", 0.0, 0.0, 0.1829], ["N", 0.1667, 0.3333, 0.1829], ["N", 0.3333, 0.6667, 0.1829], ["N", 0.3333, 0.1667, 0.1829], ["N", 0.5, 0.5, 0.1829], ["N", 0.6667, 0.8333, 0.1829], ["N", 0.5, 0.0, 0.1829], ["N", 0.6667, 0.3333, 0.1829], ["N", 0.8333, 0.6667, 0.1829], ["N", 0.8333, 0.1667, 0.1829], ["Ga", 0.0, 0.5, 0.2254], ["Ga", 0.1667, 0.8333, 0.2254], ["Ga", 0.0, 0.0, 0.2254], ["Ga", 0.1667, 0.3333, 0.2254], ["Ga", 0.3333, 0.6667, 0.2254], ["Ga", 0.3333, 0.1667, 0.2254], ["Ga", 0.5, 0.5, 0.2254], ["Ga", 0.6667, 0.8333, 0.2254], ["Ga", 0.5, 0.0, 0.2254], ["Ga", 0.6667, 0.3333, 0.2254], ["Ga", 0.8333, 0.6667, 0.2254], ["Ga", 0.8333, 0.1667, 0.2254], ["N", 0.1667, 0.6667, 0.2393], ["N", 0.3333, 1.0, 0.2393], ["N", 0.1667, 0.1667, 0.2393], ["N", 0.3333, 0.5, 0.2393], ["N", 0.5, 0.8333, 0.2393], ["N", 0.5, 0.3333, 0.2393], ["N", 0.6667, 0.6667, 0.2393], ["N", 0.8333, 1.0, 0.2393], ["N", 0.6667, 0.1667, 0.2393], ["N", 0.8333, 0.5, 0.2393], ["N", 0.0, 0.8333, 0.2393], ["N", 1.0, 0.3333, 0.2393], ["H", 0.3333, 1.0, 0.2614], ["H", 0.1667, 0.1667, 0.2614], ["H", 0.3333, 0.5, 0.2614], ["H", 0.5, 0.8333, 0.2614], ["H", 0.6667, 0.6667, 0.2614], ["H", 0.6667, 0.1667, 0.2614], ["H", 0.8333, 0.5, 0.2614], ["H", 0.0, 0.8333, 0.2614], ["H", 1.0, 0.3333, 0.2614], ["O", 0.9597, 0.6876, 0.86], ["N", 0.3184, 0.157, 0.9594], ["O", 0.2879, 0.3066, 0.7024], ["O", 0.9085, 0.6235, 0.7517], ["Ti", 0.3354, 0.6565, 0.8799], ["N", 0.7343, 0.7802, 0.8487], ["Ti", 0.9858, 0.8016, 0.7733], ["Ti", 0.2092, 0.7461, 0.6724], ["O", 0.1623, 0.8396, 0.7544], ["O", 0.5004, 0.0055, 0.9603], ["O", 0.8698, 0.6997, 0.8036], ["O", 0.993, 0.4774, 0.6484], ["O", 0.6946, 0.2481, 0.8103], ["O", 0.7089, 0.9018, 0.7872], ["Ti", 0.3253, 0.8659, 0.839], ["O", 0.4763, 0.8408, 0.848], ["Ti", 0.3126, 0.3253, 0.663], ["Ti", 0.2901, 0.2813, 0.7395], ["O", 0.5213, 0.0237, 0.6462], ["N", 0.15, 0.3263, 0.6482], ["O", 0.3355, 0.8394, 0.9167], ["O", 0.3663, 0.8546, 0.6952], ["O", 0.037, 0.6367, 0.6943], ["Ti", 0.968, 0.2386, 0.7269], ["Ti", 0.8806, 0.2431, 0.8429], ["O", 0.2035, 0.6955, 0.8545], ["O", 0.1684, 0.8193, 0.9604], ["Ti", 0.029, 0.5763, 0.876], ["Sn", 0.0957, 0.618, 0.7381], ["Ti", 0.3455, 0.1524, 0.8844], ["O", 0.4866, 0.0509, 0.7579], ["O", 0.1686, 0.843, 0.6482], ["O", 0.9176, 0.8956, 0.7572], ["Ti", 0.7174, 0.5154, 0.7399], ["O", 0.3491, 0.523, 0.8601], ["O", 0.4873, 0.1611, 0.9147], ["Ti", 0.6811, 0.1956, 0.672], ["O", 0.6927, 0.4678, 0.8472], ["O", 0.8257, 0.1758, 0.6478], ["Ti", 0.3005, 0.9823, 0.7756], ["Ti", 0.1797, 0.0728, 0.8292], ["O", 0.812, 0.1551, 0.9595], ["N", 0.6596, 0.4549, 0.9106], ["O", 0.1327, 0.9527, 0.7978], ["O", 0.3406, 0.2957, 0.9111], ["O", 0.0874, 0.2079, 0.749], ["O", 0.6638, 0.3233, 0.9599], ["Ti", 0.5117, 0.2196, 0.739], ["O", 0.3001, 0.4212, 0.7659], ["O", 0.1771, 0.3125, 0.9602], ["O", 0.8179, 0.6262, 0.9606], ["O", 0.9416, 0.1443, 0.6927], ["Ti", 0.5121, 0.8331, 0.9352], ["O", 0.5294, 0.223, 0.8613], ["Sn", 0.1645, 0.6527, 0.9376], ["O", 0.9169, 0.2312, 0.8045], ["Ti", 0.1104, 0.3279, 0.7858], ["Ti", 0.5575, 0.285, 0.8211], ["O", 0.4824, 0.7163, 0.9065], ["O", 0.8821, 0.4024, 0.8616], ["O", 0.5544, 0.1652, 0.7055], ["Ti", 0.6883, 0.3608, 0.881], ["O", 0.1646, 0.223, 0.8096], ["O", 0.5592, 0.8395, 0.7377], ["O", 0.2863, 0.2354, 0.8557], ["Ti", 0.8097, 0.6572, 0.8401], ["O", 0.2062, 0.0291, 0.9078], ["O", 0.824, 0.892, 0.9055], ["O", 0.7027, 0.3403, 0.7545], ["O", 0.6597, 0.0071, 0.9176], ["N", 0.17, 0.5558, 0.9001], ["N", 0.5012, 0.3872, 0.742], ["O", 0.3426, 0.6891, 0.9605], ["O", 0.0057, 0.1512, 0.9146], ["O", 0.4622, 0.4773, 0.6485], ["O", 0.6606, 0.6499, 0.7552], ["O", 0.7841, 0.8676, 0.7086], ["Ti", 0.4918, 0.5161, 0.7766], ["O", 0.1793, 0.4567, 0.8129], ["Ti", 0.8158, 0.5006, 0.9369], ["O", 0.785, 0.0656, 0.8555], ["O", 0.3238, 0.8621, 0.8011], ["Ti", 0.8528, 0.9467, 0.8679], ["Ti", 0.219, 0.3616, 0.843], ["O", 0.4976, 0.4625, 0.961], ["Ti", 0.8136, 0.9634, 0.6759], ["N", 0.3326, 0.7121, 0.6493], ["Sn", 0.3229, 0.9931, 0.9388], ["Ti", 0.862, 0.5158, 0.6731], ["Ti", 0.171, 0.1869, 0.9359], ["Ti", 0.797, 0.253, 0.7739], ["O", 0.3942, 0.1448, 0.8059], ["O", 0.6474, 0.8453, 0.6501], ["O", 0.8489, 0.6286, 0.6481], ["Ti", 0.4936, 0.8661, 0.6658], ["O", 0.7763, 0.3021, 0.911], ["O", 0.5421, 0.4256, 0.8014], ["O", 0.9802, 0.3718, 0.7603], ["O", 0.6557, 0.8466, 0.9596], ["O", 0.3102, 0.1262, 0.747], ["O", 0.3168, 0.1804, 0.6474], ["O", 0.6574, 0.0123, 0.6903], ["Sn", 0.6037, 0.8053, 0.8219], ["Ti", 0.8577, 0.0201, 0.9339], ["O", 0.9728, 0.6098, 0.9121], ["O", 0.933, 0.9607, 0.6492], ["Ti", 0.5885, 0.0063, 0.7288], ["O", 0.6847, 0.3344, 0.6487], ["N", 0.7709, 0.1226, 0.7455], ["Ti", 0.4947, 0.3398, 0.9362], ["O", 0.0219, 0.9977, 0.8498], ["O", 0.4772, 0.6365, 0.8003], ["O", 0.995, 0.5065, 0.9604], ["O", 0.7415, 0.5155, 0.7029], ["O", 0.0484, 0.2901, 0.8587], ["Ti", 0.6748, 0.1619, 0.9358], ["O", 0.9927, 0.0191, 0.9596], ["Ti", 0.0048, 0.3234, 0.6686], ["O", 0.2784, 0.996, 0.8537], ["O", 0.829, 0.326, 0.6914], ["O", 0.0793, 0.3972, 0.7051], ["Ti", 0.7282, 0.8437, 0.7498]]}, "structure_after_r2scan": {"lattice_angstrom": [[9.567, 5.524, 0.0], [-9.567, 5.524, 0.0], [0.0, 0.0, 46.096]], "sites_fractional": [["Ga", 0.0003, 0.502, 0.6075], ["Ga", 0.1663, 0.8371, 0.6082], ["Ga", 0.9957, 0.0018, 0.611], ["Ga", 0.1646, 0.3362, 0.6078], ["Ga", 0.3328, 0.671, 0.6093], ["Ga", 0.3308, 0.1688, 0.6084], ["Ga", 0.4971, 0.5015, 0.6099], ["Ga", 0.6667, 0.8378, 0.61], ["Ga", 0.5012, 0.0059, 0.6066], ["Ga", 0.6679, 0.3378, 0.6081], ["Ga", 0.8352, 0.6684, 0.6084], ["Ga", 0.8324, 0.1697, 0.6077], ["N", 0.1654, 0.6694, 0.5945], ["N", 0.3331, 0.0037, 0.5946], ["N", 0.1617, 0.1661, 0.5949], ["N", 0.3329, 0.5046, 0.5947], ["N", 0.5017, 0.8373, 0.5945], ["N", 0.5006, 0.3363, 0.5951], ["N", 0.6665, 0.6694, 0.5967], ["N", 0.8313, 0.0023, 0.595], ["N", 0.6681, 0.1722, 0.594], ["N", 0.834, 0.5021, 0.594], ["N", 0.9992, 0.8378, 0.5954], ["N", 0.9983, 0.3352, 0.5939], ["Ga", 0.1668, 0.667, 0.5524], ["Ga", 0.3332, 0.0006, 0.5523], ["Ga", 0.1652, 0.1659, 0.5527], ["Ga", 0.3334, 0.5009, 0.5526], ["Ga", 0.5005, 0.8334, 0.5525], ["Ga", 0.5001, 0.3339, 0.5527], ["Ga", 0.6663, 0.667, 0.5532], ["Ga", 0.8332, 0.0, 0.5527], ["Ga", 0.6673, 0.1677, 0.552], ["Ga", 0.8335, 0.5001, 0.5521], ["Ga", 0.9999, 0.8345, 0.5529], ["Ga", 0.9999, 0.3335, 0.552], ["N", 0.0, 0.5, 0.5384], ["N", 0.1667, 0.8333, 0.5384], ["N", 0.0, 0.0, 0.5384], ["N", 0.1667, 0.3333, 0.5384], ["N", 0.3333, 0.6667, 0.5384], ["N", 0.3333, 0.1667, 0.5384], ["N", 0.5, 0.5, 0.5384], ["N", 0.6667, 0.8333, 0.5384], ["N", 0.5, 0.0, 0.5384], ["N", 0.6667, 0.3333, 0.5384], ["N", 0.8333, 0.6667, 0.5384], ["N", 0.8333, 0.1667, 0.5384], ["Ga", 0.0, 0.5, 0.496], ["Ga", 0.1667, 0.8333, 0.496], ["Ga", 0.0, 0.0, 0.496], ["Ga", 0.1667, 0.3333, 0.496], ["Ga", 0.3333, 0.6667, 0.496], ["Ga", 0.3333, 0.1667, 0.496], ["Ga", 0.5, 0.5, 0.496], ["Ga", 0.6667, 0.8333, 0.496], ["Ga", 0.5, 0.0, 0.496], ["Ga", 0.6667, 0.3333, 0.496], ["Ga", 0.8333, 0.6667, 0.496], ["Ga", 0.8333, 0.1667, 0.496], ["N", 0.1667, 0.6667, 0.4821], ["N", 0.3333, 1.0, 0.4821], ["N", 0.1667, 0.1667, 0.4821], ["N", 0.3333, 0.5, 0.4821], ["N", 0.5, 0.8333, 0.4821], ["N", 0.5, 0.3333, 0.4821], ["N", 0.6667, 0.6667, 0.4821], ["N", 0.8333, 1.0, 0.4821], ["N", 0.6667, 0.1667, 0.4821], ["N", 0.8333, 0.5, 0.4821], ["N", 0.0, 0.8333, 0.4821], ["N", 1.0, 0.3333, 0.4821], ["Ga", 0.1667, 0.6667, 0.4396], ["Ga", 0.3333, 1.0, 0.4396], ["Ga", 0.1667, 0.1667, 0.4396], ["Ga", 0.3333, 0.5, 0.4396], ["Ga", 0.5, 0.8333, 0.4396], ["Ga", 0.5, 0.3333, 0.4396], ["Ga", 0.6667, 0.6667, 0.4396], ["Ga", 0.8333, 1.0, 0.4396], ["Ga", 0.6667, 0.1667, 0.4396], ["Ga", 0.8333, 0.5, 0.4396], ["Ga", 0.0, 0.8333, 0.4396], ["Ga", 1.0, 0.3333, 0.4396], ["N", 0.0, 0.5, 0.4258], ["N", 0.1667, 0.8333, 0.4258], ["N", 0.0, 0.0, 0.4258], ["N", 0.1667, 0.3333, 0.4258], ["N", 0.3333, 0.6667, 0.4258], ["N", 0.3333, 0.1667, 0.4258], ["N", 0.5, 0.5, 0.4258], ["N", 0.6667, 0.8333, 0.4258], ["N", 0.5, 0.0, 0.4258], ["N", 0.6667, 0.3333, 0.4258], ["N", 0.8333, 0.6667, 0.4258], ["N", 0.8333, 0.1667, 0.4258], ["Ga", 0.0, 0.5, 0.3833], ["Ga", 0.1667, 0.8333, 0.3833], ["Ga", 0.0, 0.0, 0.3833], ["Ga", 0.1667, 0.3333, 0.3833], ["Ga", 0.3333, 0.6667, 0.3833], ["Ga", 0.3333, 0.1667, 0.3833], ["Ga", 0.5, 0.5, 0.3833], ["Ga", 0.6667, 0.8333, 0.3833], ["Ga", 0.5, 0.0, 0.3833], ["Ga", 0.6667, 0.3333, 0.3833], ["Ga", 0.8333, 0.6667, 0.3833], ["Ga", 0.8333, 0.1667, 0.3833], ["N", 0.1667, 0.6667, 0.3694], ["N", 0.3333, 1.0, 0.3694], ["N", 0.1667, 0.1667, 0.3694], ["N", 0.3333, 0.5, 0.3694], ["N", 0.5, 0.8333, 0.3694], ["N", 0.5, 0.3333, 0.3694], ["N", 0.6667, 0.6667, 0.3694], ["N", 0.8333, 1.0, 0.3694], ["N", 0.6667, 0.1667, 0.3694], ["N", 0.8333, 0.5, 0.3694], ["N", 0.0, 0.8333, 0.3694], ["N", 1.0, 0.3333, 0.3694], ["H", 0.3333, 1.0, 0.3473], ["H", 0.1667, 0.1667, 0.3473], ["H", 0.3333, 0.5, 0.3473], ["H", 0.5, 0.8333, 0.3473], ["H", 0.6667, 0.6667, 0.3473], ["H", 0.6667, 0.1667, 0.3473], ["H", 0.8333, 0.5, 0.3473], ["H", 0.0, 0.8333, 0.3473], ["H", 1.0, 0.3333, 0.3473], ["Ga", 0.0003, 0.4973, 0.0004], ["Ga", 0.1661, 0.8286, 0.0008], ["Ga", 0.0022, 0.0005, 0.9999], ["Ga", 0.1705, 0.3311, 0.9999], ["Ga", 0.3374, 0.6672, 0.0009], ["Ga", 0.3333, 0.1648, 0.9998], ["Ga", 0.5013, 0.4958, 0.9995], ["Ga", 0.6676, 0.8325, 0.9999], ["Ga", 0.5019, 0.9987, 0.0014], ["Ga", 0.6665, 0.331, 0.0007], ["Ga", 0.8326, 0.6617, 0.9995], ["Ga", 0.8346, 0.1645, 0.0002], ["N", 0.1677, 0.6633, 0.0143], ["N", 0.3332, 0.9967, 0.014], ["N", 0.1674, 0.1645, 0.0146], ["N", 0.3362, 0.4992, 0.0134], ["N", 0.5026, 0.8332, 0.0147], ["N", 0.5008, 0.3302, 0.0145], ["N", 0.6673, 0.665, 0.013], ["N", 0.8347, 0.9983, 0.0139], ["N", 0.6688, 0.1656, 0.0142], ["N", 0.8338, 0.4966, 0.0144], ["N", 0.9991, 0.831, 0.0129], ["N", 0.0025, 0.3309, 0.0132], ["Ga", 0.1668, 0.6662, 0.0565], ["Ga", 0.3334, 0.0, 0.0563], ["Ga", 0.1668, 0.1664, 0.0564], ["Ga", 0.3339, 0.4997, 0.056], ["Ga", 0.5005, 0.8335, 0.0566], ["Ga", 0.5, 0.3328, 0.0564], ["Ga", 0.6666, 0.6664, 0.0558], ["Ga", 0.8335, 0.9998, 0.0561], ["Ga", 0.6671, 0.1669, 0.0565], ["Ga", 0.8333, 0.4995, 0.0564], ["Ga", 0.9996, 0.8331, 0.0559], ["Ga", 0.0006, 0.333, 0.056], ["N", 0.0, 0.5, 0.0702], ["N", 0.1667, 0.8333, 0.0702], ["N", 0.0, 0.0, 0.0702], ["N", 0.1667, 0.3333, 0.0702], ["N", 0.3333, 0.6667, 0.0702], ["N", 0.3333, 0.1667, 0.0702], ["N", 0.5, 0.5, 0.0702], ["N", 0.6667, 0.8333, 0.0702], ["N", 0.5, 0.0, 0.0702], ["N", 0.6667, 0.3333, 0.0702], ["N", 0.8333, 0.6667, 0.0702], ["N", 0.8333, 0.1667, 0.0702], ["Ga", 0.0, 0.5, 0.1127], ["Ga", 0.1667, 0.8333, 0.1127], ["Ga", 0.0, 0.0, 0.1127], ["Ga", 0.1667, 0.3333, 0.1127], ["Ga", 0.3333, 0.6667, 0.1127], ["Ga", 0.3333, 0.1667, 0.1127], ["Ga", 0.5, 0.5, 0.1127], ["Ga", 0.6667, 0.8333, 0.1127], ["Ga", 0.5, 0.0, 0.1127], ["Ga", 0.6667, 0.3333, 0.1127], ["Ga", 0.8333, 0.6667, 0.1127], ["Ga", 0.8333, 0.1667, 0.1127], ["N", 0.1667, 0.6667, 0.1266], ["N", 0.3333, 1.0, 0.1266], ["N", 0.1667, 0.1667, 0.1266], ["N", 0.3333, 0.5, 0.1266], ["N", 0.5, 0.8333, 0.1266], ["N", 0.5, 0.3333, 0.1266], ["N", 0.6667, 0.6667, 0.1266], ["N", 0.8333, 1.0, 0.1266], ["N", 0.6667, 0.1667, 0.1266], ["N", 0.8333, 0.5, 0.1266], ["N", 0.0, 0.8333, 0.1266], ["N", 1.0, 0.3333, 0.1266], ["Ga", 0.1667, 0.6667, 0.169], ["Ga", 0.3333, 1.0, 0.169], ["Ga", 0.1667, 0.1667, 0.169], ["Ga", 0.3333, 0.5, 0.169], ["Ga", 0.5, 0.8333, 0.169], ["Ga", 0.5, 0.3333, 0.169], ["Ga", 0.6667, 0.6667, 0.169], ["Ga", 0.8333, 1.0, 0.169], ["Ga", 0.6667, 0.1667, 0.169], ["Ga", 0.8333, 0.5, 0.169], ["Ga", 0.0, 0.8333, 0.169], ["Ga", 1.0, 0.3333, 0.169], ["N", 0.0, 0.5, 0.1829], ["N", 0.1667, 0.8333, 0.1829], ["N", 0.0, 0.0, 0.1829], ["N", 0.1667, 0.3333, 0.1829], ["N", 0.3333, 0.6667, 0.1829], ["N", 0.3333, 0.1667, 0.1829], ["N", 0.5, 0.5, 0.1829], ["N", 0.6667, 0.8333, 0.1829], ["N", 0.5, 0.0, 0.1829], ["N", 0.6667, 0.3333, 0.1829], ["N", 0.8333, 0.6667, 0.1829], ["N", 0.8333, 0.1667, 0.1829], ["Ga", 0.0, 0.5, 0.2254], ["Ga", 0.1667, 0.8333, 0.2254], ["Ga", 0.0, 0.0, 0.2254], ["Ga", 0.1667, 0.3333, 0.2254], ["Ga", 0.3333, 0.6667, 0.2254], ["Ga", 0.3333, 0.1667, 0.2254], ["Ga", 0.5, 0.5, 0.2254], ["Ga", 0.6667, 0.8333, 0.2254], ["Ga", 0.5, 0.0, 0.2254], ["Ga", 0.6667, 0.3333, 0.2254], ["Ga", 0.8333, 0.6667, 0.2254], ["Ga", 0.8333, 0.1667, 0.2254], ["N", 0.1667, 0.6667, 0.2393], ["N", 0.3333, 1.0, 0.2393], ["N", 0.1667, 0.1667, 0.2393], ["N", 0.3333, 0.5, 0.2393], ["N", 0.5, 0.8333, 0.2393], ["N", 0.5, 0.3333, 0.2393], ["N", 0.6667, 0.6667, 0.2393], ["N", 0.8333, 1.0, 0.2393], ["N", 0.6667, 0.1667, 0.2393], ["N", 0.8333, 0.5, 0.2393], ["N", 0.0, 0.8333, 0.2393], ["N", 1.0, 0.3333, 0.2393], ["H", 0.3333, 1.0, 0.2614], ["H", 0.1667, 0.1667, 0.2614], ["H", 0.3333, 0.5, 0.2614], ["H", 0.5, 0.8333, 0.2614], ["H", 0.6667, 0.6667, 0.2614], ["H", 0.6667, 0.1667, 0.2614], ["H", 0.8333, 0.5, 0.2614], ["H", 0.0, 0.8333, 0.2614], ["H", 1.0, 0.3333, 0.2614], ["O", 0.9726, 0.6815, 0.8589], ["N", 0.3286, 0.1586, 0.959], ["O", 0.2756, 0.3006, 0.7031], ["O", 0.8976, 0.6035, 0.7496], ["Ti", 0.3507, 0.6509, 0.8815], ["N", 0.7522, 0.775, 0.8485], ["Ti", 0.9919, 0.7768, 0.7734], ["Ti", 0.2127, 0.7445, 0.6716], ["O", 0.1609, 0.7746, 0.7557], ["O", 0.5073, 0.0049, 0.9605], ["O", 0.8726, 0.6781, 0.8026], ["O", 0.9994, 0.489, 0.6485], ["O", 0.6874, 0.248, 0.8074], ["O", 0.7354, 0.902, 0.7869], ["Ti", 0.3452, 0.8595, 0.8398], ["O", 0.4994, 0.8409, 0.8482], ["Ti", 0.3141, 0.3294, 0.6638], ["Ti", 0.288, 0.2709, 0.7397], ["O", 0.5294, 0.03, 0.6467], ["N", 0.1536, 0.3384, 0.649], ["O", 0.3436, 0.8383, 0.9171], ["O", 0.368, 0.8518, 0.6946], ["O", 0.0366, 0.6427, 0.6944], ["Ti", 0.9742, 0.2554, 0.7284], ["Ti", 0.9208, 0.2483, 0.846], ["O", 0.2221, 0.6899, 0.8552], ["O", 0.1745, 0.8191, 0.9604], ["Ti", 0.0447, 0.5749, 0.8767], ["Sn", 0.0555, 0.5817, 0.7338], ["Ti", 0.3602, 0.1488, 0.8849], ["O", 0.4886, 0.0387, 0.7566], ["O", 0.1711, 0.8411, 0.648], ["O", 0.9326, 0.8766, 0.7562], ["Ti", 0.7037, 0.5054, 0.7375], ["O", 0.3727, 0.5186, 0.8627], ["O", 0.4973, 0.159, 0.9148], ["Ti", 0.6842, 0.1996, 0.6727], ["O", 0.7015, 0.4559, 0.8465], ["O", 0.8374, 0.1853, 0.6486], ["Ti", 0.3128, 0.9635, 0.7764], ["Ti", 0.1968, 0.0584, 0.828], ["O", 0.8191, 0.1528, 0.9598], ["N", 0.6698, 0.4505, 0.9097], ["O", 0.1417, 0.9301, 0.796], ["O", 0.3494, 0.2914, 0.9099], ["O", 0.0846, 0.214, 0.7506], ["O", 0.6698, 0.3229, 0.9597], ["Ti", 0.507, 0.2091, 0.739], ["O", 0.3042, 0.4158, 0.7661], ["O", 0.1897, 0.3177, 0.9603], ["O", 0.8247, 0.6255, 0.9603], ["O", 0.958, 0.17, 0.6944], ["Ti", 0.5209, 0.835, 0.9362], ["O", 0.5431, 0.2113, 0.8615], ["Sn", 0.1738, 0.6527, 0.938], ["O", 0.9346, 0.2534, 0.8056], ["Ti", 0.1228, 0.3146, 0.7889], ["Ti", 0.5533, 0.2759, 0.822], ["O", 0.4938, 0.7156, 0.9076], ["O", 0.9037, 0.3973, 0.8621], ["O", 0.5575, 0.1682, 0.7051], ["Ti", 0.7003, 0.3534, 0.8813], ["O", 0.1702, 0.2049, 0.8088], ["O", 0.5822, 0.8488, 0.7388], ["O", 0.3187, 0.231, 0.8517], ["Ti", 0.8194, 0.6449, 0.84], ["O", 0.2174, 0.0239, 0.9068], ["O", 0.8372, 0.8938, 0.9058], ["O", 0.6988, 0.3386, 0.753], ["O", 0.6648, 0.0058, 0.9177], ["N", 0.1816, 0.5528, 0.901], ["N", 0.4956, 0.377, 0.7412], ["O", 0.3494, 0.6897, 0.961], ["O", 0.0175, 0.1554, 0.9151], ["O", 0.4634, 0.4797, 0.649], ["O", 0.6616, 0.6428, 0.7543], ["O", 0.8038, 0.8876, 0.7092], ["Ti", 0.492, 0.5102, 0.777], ["O", 0.2093, 0.452, 0.8148], ["Ti", 0.8266, 0.5015, 0.9372], ["O", 0.8155, 0.0666, 0.856], ["O", 0.3453, 0.8539, 0.8014], ["Ti", 0.8733, 0.9411, 0.8682], ["Ti", 0.2541, 0.3628, 0.8437], ["O", 0.5056, 0.4635, 0.9605], ["Ti", 0.8274, 0.9819, 0.6759], ["N", 0.342, 0.7158, 0.6491], ["Sn", 0.3293, 0.9911, 0.9391], ["Ti", 0.853, 0.517, 0.6708], ["Ti", 0.1824, 0.1916, 0.9366], ["Ti", 0.8065, 0.2764, 0.7753], ["O", 0.3957, 0.1219, 0.8039], ["O", 0.6599, 0.8587, 0.6507], ["O", 0.8487, 0.637, 0.6473], ["Ti", 0.4989, 0.8695, 0.6659], ["O", 0.7883, 0.2994, 0.9114], ["O", 0.5271, 0.4102, 0.8027], ["O", 0.991, 0.409, 0.7607], ["O", 0.661, 0.846, 0.9601], ["O", 0.3063, 0.1121, 0.7468], ["O", 0.3154, 0.1853, 0.6475], ["O", 0.668, 0.0226, 0.691], ["Sn", 0.6264, 0.8066, 0.8216], ["Ti", 0.8708, 0.024, 0.934], ["O", 0.982, 0.6078, 0.9117], ["O", 0.9478, 0.9815, 0.6501], ["Ti", 0.61, 0.0132, 0.7301], ["O", 0.6953, 0.3434, 0.6487], ["N", 0.7873, 0.1451, 0.7479], ["Ti", 0.5045, 0.3415, 0.9361], ["O", 0.0449, 0.9931, 0.85], ["O", 0.4932, 0.6398, 0.8003], ["O", 0.0016, 0.5071, 0.9603], ["O", 0.7353, 0.5167, 0.7003], ["O", 0.085, 0.2872, 0.861], ["Ti", 0.6826, 0.1601, 0.9364], ["O", 0.0041, 0.0225, 0.9596], ["Ti", 0.0099, 0.3371, 0.6683], ["O", 0.2931, 0.9856, 0.8534], ["O", 0.8332, 0.3329, 0.6921], ["O", 0.0879, 0.4347, 0.7095], ["Ti", 0.7469, 0.8394, 0.7497]]}, "definitions": "The barrier for holes is the channel's valence edge less the insulator's, and that for electrons is the insulator's conduction edge less the channel's. By our own rule, the glass's valence edge passes over one filled level for every 20 anions, which in oxides usually puts it 0.2 to 0.7 eV under the highest, and with nitrogen can put it further. Its conduction edge passes over up to as many empty levels that are spread over fewer than ten atoms.", "run_times": ["r²SCAN and HSE06 on the channel's crystal (4 atoms): 11 s on 16 vCPUs (Intel Xeon).", "melt, quench and vibrations of the glass with PET-MAD, 6 runs (107 atoms): 1,695 to 3,002 s each on 4 vCPUs (AMD EPYC).", "r²SCAN relaxation of the glass in the DFT code, 6 runs (107 atoms): 358 to 1,811 s each on 16 vCPUs (Intel Xeon).", "levels of the glass in the DFT code, once with HSE06 and twice with dielectric-dependent PBE0, 6 runs (107 atoms): 450 to 1,489 s each on 16 vCPUs (Intel Xeon).", "melt and quench of the insulator on the channel with PET-MAD, 10 runs (290 atoms): 1,040 to 1,725 s each on 16 vCPUs (AMD EPYC).", "r²SCAN relaxation of the stack in the DFT code, 10 runs (380 atoms): 795 to 1,694 s each on 16 vCPUs (Intel Xeon)."]}